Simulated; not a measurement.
{"formula": "Sr2CrTaO6", "space_group": "Fm-3m", "property": "magnetocrystalline anisotropy and orbital moments", "method": {"name": "r²SCAN with spin–orbit coupling, in the projected form, by second variation", "program": "dft", "known_error": "On insulators with first-row d³ or high-spin d⁵ ions in our tests, it missed the measured anisotropy by up to 0.35 meV per magnetic atom. On eight of those in the DFT code, second variation missed by up to 0.13 meV, which was half of that crystal's measured value, and gave the wrong sign for one with a tiny anisotropy. r²SCAN has no unique form for spins that can tilt. On 60 random magnets with small cells, in the DFT code but with older PAW data and coarser k-meshes, the spin–orbit part in its multicollinear form, which we trust less, differed from the projected form's by a median of 21%, and had the other sign for 6. In the projected form, second variation came within 10% of self-consistent runs for 56 of the 58 of those that had both."}, "notes": ["These values belong to the calculated collinear order, which may well not be the real one, and another order would have others.", "Spin–orbit coupling is added to the collinear state by second variation. In r²SCAN the spin moments within atomic spheres are Cr ±2.33 μB. This calculation leaves out the U, so its moments and gap differ from the ground state's. Without spin–orbit coupling, and on a rough k-mesh, the gap is about 2.1 eV.", "The anisotropy is for 0 K, and includes the dipolar energy. We haven't tested the orbital moments against measurements.", "The remaining notes are on the crystal's structure and ground state.", "In our tests on oxides, the gap in r²SCAN with a U missed measured ones by 0.5 eV on average, and was about as often too wide as too narrow.", "r²SCAN+U can choose the wrong magnetic order, or give one to a crystal that really has none."], "caution": "Some of these results are doubtful; see the notes after them.", "structure": {"cell": {"a": 7.895}, "sites": [["Sr", "8c", 0.25, 0.25, 0.25], ["Cr", "4a", 0, 0, 0], ["Ta", "4b", 0.5, 0.5, 0.5], ["O", "24e", 0.25, 0, 0]], "relaxed_in": "r²SCAN+U (U = 1 eV on Cr)", "starting_structure": "a calculated one from the Materials Project"}, "values": {"anisotropy_constant_MJ_per_m3": -0.03, "anisotropy_energy_meV_per_magnetic_atom": -0.023, "easy_plane_at_right_angles_to": "c", "direction_is_clear_of_the_known_error": false, "orbital_moments_μB": {"spins along c": {"Cr": -0.032}, "spins along a": {"Cr": -0.032}}}, "ground_state": {"method": "r²SCAN+U", "program": "dft", "energy_above_hull_meV_per_atom": 0, "magnetic_order": "antiferromagnetic"}, "notes_on_the_results": {"notes": ["In the calculated order, spins are opposed in 2/3 of the Cr–Cr pairs at 5.58 Å and in none at 7.90 Å. The real crystal's pattern can be another.", "The spins come out lying in the plane at right angles to c. Along c they cost 0.0228 meV per magnetic atom more, so K = −0.0297 MJ/m³, to within about 0.0002 from the k-points and their smearing. K is less than semilocal functionals usually miss by in an insulator, so which direction is easier isn't settled. The order has less symmetry than the crystal, and this is for the domain whose spins are reversed by the shortest step along [011] and kept by that along [110].", "In meV per magnetic atom, the energy along a less that along c is made of −0.0095 from spin–orbit coupling in second variation and −0.0134 from the dipolar fields between the atoms (without a sample's shape). Half the change in each element's spin–orbit energy is Sr −0.0001, Cr +0.0010, Ta −0.0088, O −0.0006. That splits what two elements cause together equally between them, and would add up to the first part if second order were exact.", "Orbital moments are means over a site's atoms, projected on orthogonalised (Löwdin) atomic orbitals, in second variation, and positive where parallel to the atom's spin.", "The dipolar part is summed over the spin density of the run without spin–orbit coupling. It leaves out each atom's field on itself, taking an atom to be all the points that lie nearest to it.", "In its projected form, r²SCAN sees the spin density only along the direction that is being tested, so a tilt of the spins away from that direction has no exchange field.", "The finest k-mesh has 256 points, with a smearing of 0.05 eV. The directions are compared by their free energies at that smearing. The PAW data and the cutoff, of 594 eV, are the defaults of the DFT code."]}, "run_times": {"this_property": ["r²SCAN single point (20 atoms, 32 k-points, spin-polarised): 32 s on 4 vCPUs (Intel Xeon).", "NumPy and SciPy, dipolar sum over the spin density: 24 s on 4 vCPUs (Intel Xeon).", "r²SCAN single point with force-theorem magnetic anisotropy, continued from the converged state, 2 runs (20 atoms, 32 k-points, spin-polarised): 2.3 min and 5.2 min (256-point k-mesh for the non-self-consistent bands) on 4 vCPUs (Intel Xeon).", "Together these used 34 vCPU-minutes."]}}